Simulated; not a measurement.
{"formula": "La5Ni2Cu5", "space_group": "C2/m", "property": "Bader charges", "method": {"name": "r²SCAN, with Bader's analysis of the density", "program": "our DFT code", "known_error": "In our tests on over 100 crystals, our DFT code's and VASP's mean charges of an element differed by 0.01 e in the median, and by about 0.3 e at most, in perchlorates, where our DFT code's match a calculation with all the electrons."}, "notes": ["Sites are numbered by element in the order of the structure's list, and are given only where an element's atoms differ by 0.05 e or more.", "A Bader charge is not an oxidation state: in a salt it's usually smaller, and in an alloy it also counts how the atoms share the space.", "Our own script averages the atoms' charges, and gives any maximum of the density on a bond between two like atoms of a non-metal or metalloid to those atoms.", "Electrons between the atoms, as in an electride, count as an atom's unless the density has a maximum there."], "structure": {"cell": {"a": 15.658, "b": 4.013, "c": 11.468, "beta": 131.97}, "sites": [["La", "2a", 0, 0, 0], ["La", "4i", 0.3018, 0, 0.4064], ["La", "4i", 0.3846, 0, 0.1875], ["Ni", "4i", 0.3864, 0, 0.7379], ["Cu", "2c", 0, 0, 0.5], ["Cu", "4i", 0.0693, 0, 0.3338], ["Cu", "4i", 0.2922, 0, 0.8517]], "relaxed_in": "r²SCAN", "starting_structure": "a calculated one from the Alexandria database"}, "values": {"mean_charges_e": {"La": 1.27, "Ni": -0.87, "Cu": -0.93}, "charges_of_unlike_sites_e": {"La1": 1.35, "La2": 1.27, "La3": 1.24, "Cu1": -0.89, "Cu2": -0.75, "Cu3": -1.12}, "mean_basin_volumes_Å3": {"La": 23.9, "Ni": 18.6, "Cu": 22.2}}, "ground_state": {"method": "r²SCAN", "program": "our DFT code", "energy_above_hull_meV_per_atom": 46, "magnetic_order": "none"}, "run_times": {"this_property": ["Our DFT code, r²SCAN single point with Bader charges (12 atoms, 375 k-points): 38 s on 16 vCPUs (AMD EPYC)."]}}